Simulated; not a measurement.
{"formula": "Rb2UOS3", "space_group": "Immm", "property": "electric field gradients and quadrupole couplings", "method": {"name": "r²SCAN+rVV10", "program": "dft", "known_error": "In our tests on 74 crystals, 83 quadrupole couplings of various elements lay typically 10% from the measured ones, and within 25% four times in five, though small ones can be far off."}, "notes": ["The gradients are for atoms at rest. Vzz is the tensor's principal value of largest size. A coupling is the size of eQVzz/h, for the isotope's tabulated quadrupole moment Q (Stone, IAEA, INDC(NDS)-0833, 2021). A site's number counts its element's sites in the structure's order. The gradients are calculated with harder PAW data than usual, which can change the gradients at elements other than U by about a tenth.", "Spin–orbit coupling is left out, which can move the gradients at and beside U. In our tests it moved some heavy elements' by next to nothing, and Bi's in Bi₂Se₃ by over half.", "The remaining notes are on the crystal's structure and ground state.", "With spin–orbit coupling a gap in r²SCAN+rVV10 is usually too narrow, so it needn't be nearer the real one than the gap without."], "caution": "Some of these results are doubtful; see the notes after them.", "values": {"sites": {"Rb": {"Vzz_1e21_V_per_m2": -2.1, "asymmetry": 0.49, "isotope": "87Rb", "quadrupole_coupling_size_MHz": 6.78, "highest_NQR_line_MHz": 3.52}, "U": {"Vzz_1e21_V_per_m2": -28.3, "asymmetry": 0.88, "Vzz_axis": "along a (towards a neighbouring O)"}, "O": {"Vzz_1e21_V_per_m2": -2.03, "asymmetry": 0.93, "isotope": "17O", "quadrupole_coupling_size_MHz": 1.25, "highest_NQR_line_MHz": 0.336}, "S1": {"Vzz_1e21_V_per_m2": 2.24, "asymmetry": 0.53, "isotope": "33S", "quadrupole_coupling_size_MHz": 3.75, "highest_NQR_line_MHz": 1.96}, "S2": {"Vzz_1e21_V_per_m2": -2.22, "asymmetry": 0.1, "isotope": "33S", "quadrupole_coupling_size_MHz": 3.73, "highest_NQR_line_MHz": 1.87}}}, "structure": {"cell": {"a": 4.182, "b": 5.269, "c": 16.97}, "sites": [["Rb", "4i", 0, 0, 0.3444], ["U", "2a", 0, 0, 0], ["O", "2b", 0, 0.5, 0.5], ["S", "2d", 0.5, 0, 0.5], ["S", "4i", 0, 0, 0.1462]], "relaxed_in": "r²SCAN+rVV10", "starting_structure": "a calculated one from the Alexandria database"}, "ground_state": {"method": "r²SCAN+rVV10", "program": "dft", "energy_above_hull_meV_per_atom": 44, "magnetic_order": "none"}, "notes_on_the_results": {"notes": ["Where the asymmetry is near 1, Vzz's sign and axis say little.", "The remaining notes are on the crystal's structure and ground state.", "At its size, the gap in r²SCAN+rVV10 is typically 20 to 40% too narrow, by our tests, and can be under half the real one."]}, "run_times": {"this_property": ["r²SCAN+rVV10 single point with electric field gradients (7 atoms, 240 k-points, 800 eV cutoff): 2.4 min on 4 vCPUs (Intel Xeon)."]}}